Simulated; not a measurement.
{"formula": "LaNb2Co9", "space_group": "R-3m", "property": "relaxed structure and formation energy", "method": {"name": "r²SCAN", "program": "dft", "known_error": "On magnetic metals in our tests, it missed measured formation enthalpies by 0.08 eV per atom and volumes by 2% on average. Its competing phases and elements may have used any of our builds. Put on one zero, their energies agreed within 0.13 meV per atom in nine of ten, but about one magnetic run in fifty ended in another state."}, "notes": ["A learned potential took the relaxation's first steps, and DFT finished it. No distortion of lower symmetry was looked for, except any that an order of spins or orbitals brings, so the crystal may be unstable against one.", "The hull is built from a list of measured and predicted phases of these elements, in the same method. Most of those were relaxed by a learned potential and then loosely by DFT, which in a few left the potential's cell as it was.", "In our tests the cohesive energies of 22 transition metals missed by 0.4 eV per atom on average, and a compound carries its elements' errors in proportion.", "The states at the Fermi level are averaged over about 0.1 eV.", "A label such as Co1 counts that element's sites, in the structure's order.", "Our list of phases has no other structure of this formula, so none was compared.", "r²SCAN puts the magnetic metals Cr, Fe and Co too low in energy beside many of their compounds, so one that has been made can seem unstable, most of all where that element is among its competing phases. In our tests, the formation energies of CoSb, Co₂P, Zr₂Co, HfCo₂, FeGe, FeSi and Cr₃Si lay about 0.1 to 0.2 eV per atom above measured ones, but those of Pt's alloys with Cr or Fe (CrPt₃, FePt, FePt₃ and Fe₃Pt) lay about as far below.", "r²SCAN can give a metal moments that are too large, or that the real one lacks, and can choose the wrong order."], "values": {"formation_energy_eV_per_atom": 0.036, "energy_above_hull_meV_per_atom": 91, "cohesive_energy_eV_per_atom": 4.91, "band_gap_eV": 0.0, "states_at_fermi_level_per_eV_per_atom": 1.25, "unenhanced_sommerfeld_coefficient_mJ_per_K2_per_mol_of_atoms": 2.95, "density_g_per_cm3": 8.68, "volume_Å3_per_atom": 13.63, "magnetic_order": "ferromagnetic", "kind_of_order_is_decided_in_this_method": true, "net_moment_μB_per_formula_unit": 14.07, "dimensions_of_bonding": 3, "is_polar": false, "nearest_neighbours_Å": {"Co–Co": 2.37, "Nb–Co": 2.76, "La–Co": 2.82}, "neighbours": {"La": "18 Co (6 at 2.82 and 12 at 3.19 Å) and 2 Nb at 3.46 Å", "Nb": "12 Co (3 at 2.76, 6 at 2.83 and 3 at 2.87 Å), 3 Nb at 2.98 Å and 1 La at 3.46 Å", "Co1": "6 Co at 2.37 Å and 6 Nb at 2.87 Å [icosahedron]", "Co2": "9 Co (3 at 2.44, 3 at 2.53 and 3 at 2.83 Å) and 3 La at 2.82 Å", "Co3": "7 Co at 2.37 to 2.53 Å, 3 Nb (1 at 2.76 and 2 at 2.83 Å) and 2 La at 3.19 Å [icosahedron]"}, "lowest_mixture_of_other_formulas": [{"formula": "LaCo13", "space_group": "Fm-3c", "share_of_atoms": 0.467, "formation_energy_eV_per_atom": -0.012, "structure_is_from": "the Materials Project"}, {"formula": "NbCo", "space_group": "Pm-3m", "share_of_atoms": 0.333, "formation_energy_eV_per_atom": -0.127, "structure_is_from": "the Materials Project"}, {"formula": "LaCo3", "space_group": "R-3m", "share_of_atoms": 0.2, "formation_energy_eV_per_atom": -0.036, "structure_is_from": "Alexandria"}], "energy_above_that_mixture_meV_per_atom": 91}, "structure": {"cell": {"a": 4.892, "c": 23.665}, "sites": [["La", "3a", 0, 0, 0], ["Nb", "6c", 0, 0, 0.1464], ["Co", "3b", 0, 0, 0.5], ["Co", "6c", 0, 0, 0.3314], ["Co", "18h", 0.1653, 0.8347, 0.2468]], "relaxed_in": "r²SCAN", "before_relaxation": {"source": "a guess, made by putting other elements into a known structure and scaling its cell", "space_group": "R-3m", "cell": {"a": 4.872, "c": 23.351}, "sites": [["La", "3a", 0, 0, 0], ["Nb", "6c", 0, 0, 0.1438], ["Co", "3b", 0, 0, 0.5], ["Co", "6c", 0, 0, 0.3333], ["Co", "18h", 0.165, 0.835, 0.247]]}}, "notes_on_the_results": {"notes": ["The formation energy is relative to double hcp La, bcc Nb and ferromagnetic fcc Co (lower in r²SCAN than its usual form)."]}, "run_times": {"relaxation_and_ground_state": ["The learned potential PET-OMat, first guess at the structure, which DFT may not use (12 atoms): 11 s on 4 vCPUs (AMD EPYC).", "r²SCAN single point, 10 runs (12 atoms): from 17 s (64 k-points, spin-polarised) to 2.5 min (256 k-points, spin-polarised, light settings) on 4 vCPUs (Intel Xeon), summing to 11 min.", "r²SCAN single point, 7 runs (spin-polarised): from 16 s (24 atoms, 128 k-points, light settings) to 54 s (24 atoms, 338 k-points) on 16 vCPUs, summing to 4.3 min.", "r²SCAN relaxation, 5 runs (spin-polarised): from 25 s (12 atoms, 256 k-points, 7 steps) to 76 s (12 atoms, 256 k-points, 10 steps) on 16 vCPUs (Intel Xeon), summing to 4.7 min.", "r²SCAN single point with band energies (12 atoms, 500 k-points, bands at 154 k-points, spin-polarised): 21 s on 16 vCPUs (AMD EPYC).", "Together these used 3.3 vCPU-hours."]}}